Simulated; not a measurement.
{"material": "amorphous SiO₂/largely crystalline HfO₂ with an oxide layer of 75% Tb and 25% P", "family": "dipole layers between amorphous silica and largely crystalline hafnia", "design": {"dopant": "Tb", "codopant": "P", "share": 25}, "added_cations_1e14_per_cm2": {"P": 1.81, "Tb": 5.44}, "method": "Learned potentials made this structure. NEP89 quenched the two films, and PET-MAD relaxed them, and then, with every mass set to 25 u, melted the middle of the stack at 5000 K, held it at 3200 K for 4.5 ps, cooled it to 1400 K in 9 ps and then to 100 K, and relaxed it. r²SCAN in our DFT code at 500 eV (PAW, Γ point, dipole correction) then relaxed it for up to 12 steps, towards 0.12 eV/Å. Atoms tagged 0 stayed where the potentials put them, and those tagged 2 moved as one body. The undoped stacks' and crystalline oxides' values were calculated beforehand in our DFT code, with the same PAW files. A threshold shift is the vacuum step of a blank, which is the same stack with a layer of HfO₂, less this stack's. The learned potential is poor for open 4f shells, so it melted Y in place of Tb, and only the DFT relaxation tells the two apart. There Tb is trivalent, with its 4f electrons held in the core, so their levels are left out of the gap. In trials with P alone, no chain of bonds joined the silica to the hafnia in 3 of 16 cells. The shift of such a cell is that of two separate faces with the oxide between them, and not of a bonded gate stack.", "check_against_measurements": "This method missed its check: for six elements, differences between mean shifts were 0.32 V off, where 0.25 was allowed and predicting no change gives 0.44. That supports a large change's direction, and not its size. The other quantities are unchecked. No measured shift was compared for P. No measured shift was compared for Tb.", "limits": "There is no silicon channel, gate metal or fixed charge, and the layer was put at the interface by hand. The potentials have no explicit long-range electrostatics. PET-MAD's energies favour large dipoles more than r²SCAN's do, so it probably exaggerates differences between layers. The slab's free faces can set its gap. The melt's height is fixed by an assumed volume for each oxide, which the added thickness mostly repeats.", "note": "This is one small glass. Its step scatters from glass to glass by 0.6 to 1.2 V, depending on the layer, so only the mean of many is a prediction. A state's shares are as our DFT code divides it among the atoms, and another division would give other shares.", "caution": "Some of these results are doubtful; see the notes after them.", "zero_of_the_shifts": "The blank only adds HfO₂ to HfO₂, which should shift nothing, yet its vacuum step lies 0.26 ± 0.05 V from that of the stack with no layer, for an unknown cause. So the zero of these shifts is unsure by about that much, and those from the blank were mostly more negative than the measured ones.", "threshold_shift_of_all_cells_V": {"mean": -0.314, "standard_error": 0.079, "cells": 126, "mean_from_the_stack_with_no_layer": -0.048}, "r2SCAN": {"vacuum_step_hafnia_less_silica_eV": -1.603, "slab_gap_eV": 3.981, "highest_filled_state_shares": {"Si": 0.03, "O": 0.95, "Hf": 0.0, "Tb": 0.02, "P": 0.0}, "lowest_empty_state_shares": {"Si": 0.0, "O": 0.39, "Hf": 0.61, "Tb": 0.0, "P": 0.0}, "threshold_shift_V": 0.362, "largest_force_left_eV_per_angstrom": 0.076, "dopants": {"P": {"effective_coordination_number": 3.96, "oxygen_bond_angstrom": 1.539, "share_of_its_oxygens_on_Si": 0.0, "share_of_its_oxygens_on_Hf": 0.75}, "Tb": {"effective_coordination_number": 4.7, "oxygen_bond_angstrom": 2.258, "share_of_its_oxygens_on_Si": 0.57, "share_of_its_oxygens_on_Hf": 0.48}}, "Si_O_Si_bridges": 42, "oxygens_on_one_Si": 13, "O_O_bonds": 0}, "structure_from_the_learned_potentials": {"cell_angstrom": [10.5, 10.5, 29.0], "elements": "Si Si O O O O Si Si O Si Si Si O O Si O O O O O Si Si Si O Si Si O O Si Si O Si O O O O O Si Si O O O O O O O O O O O Si O Si O O O Si O O O Si O O O O O O O O Si Si O O O O O Hf Hf Hf O O O Hf O O O O O Hf O Hf O Hf O O O O Hf O O Hf O Hf Hf Hf O O Hf Hf O Hf O O O O O Hf O O O O O Hf Hf Hf O Hf O Hf O O O O O O Hf O O O O O Hf O Hf O Tb O P O Tb O O P O O O Tb Tb Tb O O Tb O O O O", "tags": "1110111010001000001010101001111100010000111001100100101001011110011001011121111112121222212121211222122211121122221211122121211222111122222211211111111111111111111111", "positions_angstrom": [[2.61, 1.183, 11.58], [8.14, 1.046, 9.019], [2.146, 5.774, 9.378], [2.651, 1.291, 7.026], [2.088, 5.896, 13.112], [10.431, 9.169, 11.766], [3.603, 3.488, 15.263], [8.625, 1.405, 5.916], [7.62, 6.811, 12.087], [2.862, 2.906, 6.956], [1.826, 6.92, 8.309], [10.411, 3.842, 5.867], [4.99, 2.719, 15.398], [6.499, 3.457, 7.19], [7.624, 4.631, 7.234], [4.256, 3.054, 6.035], [7.015, 5.874, 6.41], [8.949, 10.359, 5.494], [7.884, 6.141, 16.677], [7.37, 8.236, 5.368], [9.378, 10.331, 11.508], [3.783, 0.12, 7.064], [2.344, 4.038, 9.889], [3.461, 9.398, 6.032], [7.222, 8.3, 11.574], [7.291, 8.768, 8.574], [8.755, 1.414, 7.56], [10.09, 6.079, 12.22], [0.083, 1.988, 13.224], [7.492, 3.97, 10.08], [5.691, 8.387, 12.025], [8.725, 6.399, 13.243], [2.096, 7.242, 5.163], [6.136, 8.044, 7.684], [7.091, 1.838, 5.43], [3.171, 3.525, 13.682], [9.135, 4.276, 6.78], [0.604, 6.722, 5.65], [6.324, 7.329, 6.221], [3.176, 3.6, 8.415], [2.456, 2.438, 10.582], [1.516, 1.257, 12.875], [7.484, 2.37, 9.668], [7.843, 4.937, 8.798], [9.776, 2.42, 5.285], [7.252, 7.963, 9.963], [1.553, 8.378, 9.046], [1.421, 3.504, 6.45], [3.222, 7.095, 7.486], [0.132, 3.551, 12.843], [3.409, 7.758, 6.008], [8.639, 8.682, 7.615], [10.19, 4.498, 11.604], [4.869, 7.239, 5.499], [3.496, 8.031, 10.572], [10.0, 7.893, 5.386], [8.78, 8.806, 5.967], [2.238, 10.312, 10.696], [7.026, 10.352, 8.822], [8.715, 4.122, 11.126], [3.229, 4.807, 12.708], [6.124, 4.534, 10.649], [3.391, 4.655, 11.108], [5.224, 0.85, 6.839], [3.758, 9.966, 8.524], [9.458, 1.16, 12.428], [4.53, 5.756, 13.074], [0.204, 5.249, 5.03], [0.657, 6.54, 7.268], [2.866, 9.226, 9.661], [5.748, 2.313, 6.318], [9.283, 0.378, 9.968], [4.013, 1.072, 17.813], [3.919, 2.468, 20.07], [8.109, 2.538, 23.965], [3.858, 5.858, 19.64], [5.798, 1.269, 16.458], [5.002, 0.764, 19.774], [4.784, 7.683, 19.783], [1.542, 4.356, 18.251], [2.092, 9.438, 16.456], [2.859, 6.042, 23.958], [0.002, 7.629, 19.874], [0.051, 2.54, 23.908], [3.043, 7.735, 18.21], [8.111, 6.036, 23.96], [2.852, 9.541, 23.962], [0.004, 7.793, 21.951], [9.256, 7.79, 23.537], [7.531, 2.369, 16.582], [6.669, 9.537, 22.437], [7.444, 9.476, 17.448], [9.256, 0.787, 23.54], [9.242, 5.929, 19.713], [7.782, 4.284, 22.148], [3.598, 5.063, 15.768], [6.747, 4.315, 18.546], [4.003, 0.789, 23.538], [5.255, 0.788, 21.953], [7.784, 0.785, 22.151], [10.479, 4.275, 19.673], [5.255, 7.787, 21.951], [4.003, 7.79, 23.534], [4.005, 4.29, 23.539], [7.816, 2.578, 18.695], [4.097, 9.531, 19.962], [4.136, 3.936, 18.041], [1.419, 6.042, 22.431], [3.431, 6.887, 14.519], [6.309, 6.072, 20.364], [6.669, 6.036, 22.436], [7.783, 7.789, 22.149], [5.255, 4.288, 21.954], [0.006, 0.789, 21.952], [8.662, 7.65, 14.261], [0.052, 6.042, 23.905], [5.168, 4.205, 19.861], [6.418, 1.097, 18.393], [9.317, 2.549, 20.066], [2.533, 7.793, 22.143], [2.534, 0.792, 22.146], [0.81, 9.525, 20.269], [6.668, 2.535, 22.438], [0.099, 0.904, 19.845], [1.416, 9.542, 22.432], [1.165, 6.07, 20.294], [2.675, 2.487, 18.44], [0.047, 9.542, 23.907], [1.42, 2.541, 22.434], [2.858, 2.541, 23.963], [9.356, 3.889, 17.962], [6.482, 2.564, 20.358], [2.06, 6.944, 16.214], [1.006, 1.224, 18.037], [5.294, 9.537, 23.905], [9.256, 4.286, 23.535], [5.3, 2.537, 23.911], [5.302, 6.041, 23.911], [8.104, 9.538, 23.97], [2.534, 4.291, 22.148], [5.934, 7.429, 18.197], [7.526, 6.2, 18.618], [0.006, 4.287, 21.949], [3.009, 5.557, 17.776], [0.577, 8.008, 17.92], [8.61, 4.128, 15.871], [3.999, 0.857, 12.31], [1.924, 8.15, 17.211], [6.705, 9.614, 20.022], [7.075, 8.049, 15.746], [0.744, 4.221, 10.427], [2.8, 8.482, 13.503], [7.815, 9.547, 18.91], [5.959, 10.316, 15.176], [8.433, 5.014, 13.979], [7.916, 9.69, 11.916], [4.709, 9.703, 13.425], [1.472, 7.748, 11.838], [5.121, 6.34, 10.98], [1.332, 2.549, 20.226], [2.492, 2.677, 16.155], [1.294, 0.927, 15.928], [8.794, 0.236, 19.094], [10.287, 1.93, 14.824], [8.554, 8.219, 19.246], [5.08, 7.773, 14.96]]}, "structure_after_r2SCAN": {"cell_angstrom": [10.5, 10.5, 29.0], "elements": "Si Si O O O O Si Si O Si Si Si O O Si O O O O O Si Si Si O Si Si O O Si Si O Si O O O O O Si Si O O O O O O O O O O O Si O Si O O O Si O O O Si O O O O O O O O Si Si O O O O O Hf Hf Hf O O O Hf O O O O O Hf O Hf O Hf O O O O Hf O O Hf O Hf Hf Hf O O Hf Hf O Hf O O O O O Hf O O O O O Hf Hf Hf O Hf O Hf O O O O O O Hf O O O O O Hf O Hf O Tb O P O Tb O O P O O O Tb Tb Tb O O Tb O O O O", "tags": "1110111010001000001010101001111100010000111001100100101001011110011001011121111112121222212121211222122211121122221211122121211222111122222211211111111111111111111111", "positions_angstrom": [[2.843, 1.149, 11.576], [8.162, 1.034, 9.024], [2.103, 5.788, 9.397], [2.651, 1.291, 7.026], [2.36, 5.84, 13.178], [10.565, 9.109, 11.666], [4.24, 3.486, 15.039], [8.625, 1.405, 5.916], [7.899, 6.816, 12.039], [2.862, 2.906, 6.956], [1.826, 6.92, 8.309], [10.411, 3.842, 5.867], [5.63, 2.715, 15.11], [6.499, 3.457, 7.19], [7.624, 4.631, 7.234], [4.256, 3.054, 6.035], [7.015, 5.874, 6.41], [8.949, 10.359, 5.494], [8.76, 6.143, 16.44], [7.37, 8.236, 5.368], [9.512, 10.281, 11.495], [3.783, 0.12, 7.064], [2.405, 4.002, 9.863], [3.461, 9.398, 6.032], [7.395, 8.243, 11.523], [7.291, 8.768, 8.574], [8.755, 1.414, 7.56], [10.36, 5.985, 12.013], [0.348, 1.951, 13.186], [7.535, 3.938, 10.073], [5.842, 8.299, 11.894], [9.068, 6.382, 13.098], [2.096, 7.242, 5.163], [6.136, 8.044, 7.684], [7.091, 1.838, 5.43], [3.632, 3.496, 13.518], [9.135, 4.276, 6.78], [0.604, 6.722, 5.65], [6.324, 7.329, 6.221], [3.176, 3.6, 8.415], [2.64, 2.431, 10.638], [1.798, 1.228, 12.928], [7.49, 2.351, 9.657], [7.843, 4.937, 8.798], [9.776, 2.42, 5.285], [7.375, 7.908, 9.915], [1.564, 8.397, 9.022], [1.421, 3.504, 6.45], [3.222, 7.095, 7.486], [0.319, 3.487, 12.71], [3.409, 7.758, 6.008], [8.639, 8.682, 7.615], [10.312, 4.397, 11.452], [4.869, 7.239, 5.499], [3.547, 8.012, 10.493], [10.0, 7.893, 5.386], [8.78, 8.806, 5.967], [2.347, 10.314, 10.717], [7.026, 10.352, 8.822], [8.806, 4.058, 11.071], [3.482, 4.814, 12.606], [6.184, 4.498, 10.663], [3.454, 4.7, 11.002], [5.224, 0.85, 6.839], [3.758, 9.966, 8.524], [9.711, 1.053, 12.495], [4.801, 5.785, 12.815], [0.204, 5.249, 5.03], [0.657, 6.54, 7.268], [2.875, 9.22, 9.642], [5.748, 2.313, 6.318], [9.315, 0.399, 9.989], [4.846, 1.11, 17.591], [4.767, 2.496, 19.827], [9.008, 2.56, 23.702], [4.744, 5.921, 19.392], [6.527, 1.336, 16.224], [5.862, 0.791, 19.521], [5.732, 7.716, 19.502], [2.328, 4.351, 18.015], [2.972, 9.492, 16.174], [3.758, 6.064, 23.696], [0.875, 7.663, 19.638], [0.95, 2.563, 23.645], [3.935, 7.803, 17.93], [9.01, 6.058, 23.697], [3.752, 9.564, 23.7], [0.904, 7.815, 21.688], [10.155, 7.812, 23.275], [8.254, 2.456, 16.344], [7.568, 9.56, 22.175], [8.357, 9.481, 17.168], [10.156, 0.809, 23.277], [10.123, 5.951, 19.537], [8.681, 4.306, 21.885], [4.226, 5.05, 15.559], [7.524, 4.31, 18.3], [4.902, 0.811, 23.275], [6.154, 0.81, 21.69], [8.683, 0.807, 21.889], [11.304, 4.286, 19.43], [6.155, 7.809, 21.688], [4.902, 7.813, 23.272], [4.904, 4.312, 23.277], [8.626, 2.584, 18.442], [4.993, 9.545, 19.718], [4.905, 3.976, 17.802], [2.318, 6.065, 22.169], [3.948, 6.903, 14.345], [7.204, 6.111, 20.101], [7.568, 6.059, 22.174], [8.682, 7.811, 21.887], [6.154, 4.31, 21.692], [0.906, 0.811, 21.689], [9.232, 7.643, 14.071], [0.951, 6.064, 23.642], [5.979, 4.232, 19.603], [7.261, 1.075, 18.126], [10.169, 2.551, 19.792], [3.432, 7.815, 21.881], [3.433, 0.814, 21.884], [1.705, 9.557, 20.06], [7.567, 2.557, 22.175], [0.943, 0.898, 19.588], [2.316, 9.564, 22.17], [2.066, 6.112, 19.998], [3.478, 2.49, 18.196], [0.946, 9.564, 23.644], [2.319, 2.563, 22.172], [3.757, 2.564, 23.701], [10.096, 3.998, 17.764], [7.34, 2.569, 20.101], [2.726, 6.967, 16.09], [1.811, 1.207, 17.778], [6.193, 9.56, 23.642], [10.155, 4.308, 23.272], [6.199, 2.56, 23.649], [6.201, 6.064, 23.648], [9.004, 9.56, 23.708], [3.433, 4.313, 21.885], [6.849, 7.404, 17.883], [8.453, 6.125, 18.354], [0.905, 4.309, 21.687], [3.771, 5.6, 17.588], [1.447, 8.227, 17.745], [9.465, 4.077, 15.572], [4.237, 0.804, 12.275], [2.776, 8.25, 16.998], [7.573, 9.571, 19.736], [7.653, 8.004, 15.638], [0.78, 4.012, 10.233], [3.201, 8.47, 13.399], [8.696, 9.526, 18.631], [6.575, 10.31, 15.042], [8.715, 5.016, 13.824], [8.034, 9.656, 11.915], [5.156, 9.725, 13.384], [1.67, 7.698, 11.871], [5.214, 6.382, 10.706], [2.187, 2.538, 19.973], [3.185, 2.636, 15.964], [1.938, 0.932, 15.623], [9.645, 0.229, 18.86], [10.722, 2.033, 14.807], [9.442, 8.209, 18.979], [5.598, 7.779, 14.803]]}, "notes_on_the_results": {"known_limit": "Where our DFT code holds a lanthanide's 4f shell in the core, it uses pslibrary's PAW files with an added f projector. That projector was set by agreement with VASP, so a repeat in VASP isn't wholly independent. "}, "run_times": ["melt and quench of 2 cells with the learned potential PET-MAD, 64 runs (166 atoms): 2,420 to 5,360 s each on 4 vCPUs (AMD EPYC, Intel Xeon).", "r²SCAN relaxation in our DFT code, 128 runs (166 atoms): 146 to 1,028 s each on 16 vCPUs (AMD EPYC, Intel Xeon).", "HSE06 single point in our DFT code, 4 runs (166 atoms): 544 to 955 s each on 16 vCPUs (AMD EPYC, Intel Xeon)."]}